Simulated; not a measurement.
{"formula": "Sc2In3", "space_group": "P4/m", "property": "magnetic ground state among collinear orders", "method": {"name": "r²SCAN", "program": "dft", "known_error": "On metals with no moment on V to Ni or in an f shell in our tests, it told rightly whether a magnet has a net moment or is an antiferromagnet in 4 of 7, gave moments to 7 of 18 that have no magnetic order, and made weak magnets' moments several times too large. Its competing phases and elements may have used any of our builds. Put on one zero, their energies agreed within 0.13 meV per atom in nine of ten, but about one magnetic run in fifty ended in another state."}, "notes": ["The moments are spins alone, and a site's is that within a sphere whose radius is about 0.4 of its atom's shortest bond.", "The polarisation is averaged over about 0.1 eV."], "caution": "Some of these results are doubtful; see the notes after them.", "structure": {"cell": {"a": 7.149, "c": 4.421}, "sites": [["Sc", "4j", 0.1967, 0.3762, 0], ["In", "1a", 0, 0, 0], ["In", "1d", 0.5, 0.5, 0.5], ["In", "4k", 0.104, 0.6841, 0.5]], "relaxed_in": "r²SCAN", "starting_structure": "a calculated one, made by putting other elements into a structure from the Materials Project or the Crystallography Open Database and relaxing it with the learned potential PET-OMat"}, "values": {"magnetic_order": "ferromagnetic", "kind_of_order_is_decided_in_this_method": false, "net_moment_μB_per_formula_unit": 0.33, "magnetisation_T": 0.034, "site_moments_μB": {"Sc": 0.11}, "spin_polarisation_at_fermi_level_percent": 14}, "ground_state": {"method": "r²SCAN", "program": "dft", "energy_above_hull_meV_per_atom": 19}, "notes_on_the_results": {"notes": ["The magnetic order is undecided, since the lowest states are too close to rank with confidence. One of them has no moments, and the values are for another. DFT often gives a metal weak moments that the real one lacks, so this one's may not be real.", "This is the lowest state found from eight collinear starts. With the two compared states relaxed and with the full k-points, the best other state, which has no moments, lies 0.6 meV per Sc higher."]}}